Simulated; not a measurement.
{"formula": "PdPt6Cu", "space_group": "P4/mmm", "property": "orbital make-up of the electronic states", "method": {"name": "r²SCAN, with Löwdin's projections of the states", "program": "our DFT code", "known_error": "In our tests on 61 crystals, our DFT code and VASP agreed within 0.05 eV on a centre and 1 point on a share nine times in ten, but another choice of orbitals often changes a share by 10 to 60% of itself, and typically moves a centre by 0.1 eV, or by 0.3 for an early metal's d and 0.7 for a metal's p."}, "notes": ["Our DFT code projects the states on free atoms' orbitals, made orthogonal by Löwdin's method, and our own script averages over energy, so counts and shares are approximate.", "A shell's centre is the mean energy of the middle 80% of its filled states, over all its element's atoms, and its marks are the means around their 10% and 90% points. Its count includes its share of the bonds, so a formally empty shell has one too.", "Energies are from the Fermi level, and states are counted down to −12 eV. A shell may have gaps between its marks, so its centre is a mean and needn't be a level. Weight in a distant band can pull a mark far out, and the centre too.", "Densities of states are of both spins, and are converged to about 5%, except beside narrow peaks and in dips. Those at the Fermi level are averaged over about 0.1 eV, so beside a steep edge they take in its tail.", "The rest of the states lies in shells that aren't named, such as most elements' outer s, or in no orbital, as between the atoms. Most metals' empty p shells aren't projected on, so their neighbours' counts and shares take in part of that weight.", "These states are calculated without spin–orbit coupling, which would split Pt 5d."], "values": {"filled_shells": {"Pd 4d": {"electrons_per_atom": 9.3, "centre_eV": -2.76, "lower_mark_eV": -5.5, "upper_mark_eV": -0.4}, "Pt 5d": {"electrons_per_atom": 8.9, "centre_eV": -3.37, "lower_mark_eV": -5.9, "upper_mark_eV": -0.7}, "Cu 3d": {"electrons_per_atom": 9.7, "centre_eV": -2.2, "lower_mark_eV": -4.1, "upper_mark_eV": -0.8}}, "states_at_the_fermi_level_per_eV_per_atom": 1.02, "mean_states_per_eV_per_atom_in_ranges_from_the_fermi_level": {"−1.5 to 0 eV": 1.42, "−0.3 to 0 eV": 1.21, "0 to 0.3 eV": 0.97, "0 to 1.5 eV": 0.52}, "shares_at_the_fermi_level_percent": {"Pt 5d": 77, "Pd 4d": 12, "Cu 3d": 3, "the rest": 8}, "states_at_the_fermi_level_per_eV_per_atom_of_its_element": {"Pd 4d": 1.01, "Pt 5d": 1.04, "Cu 3d": 0.23}}, "structure": {"cell": {"a": 3.893, "c": 7.804}, "sites": [["Pd", "1a", 0, 0, 0], ["Pt", "1c", 0.5, 0.5, 0], ["Pt", "1d", 0.5, 0.5, 0.5], ["Pt", "4i", 0, 0.5, 0.2573], ["Cu", "1b", 0, 0, 0.5]], "relaxed_in": "r²SCAN", "starting_structure": "a calculated one from the Alexandria database"}, "ground_state": {"method": "r²SCAN", "program": "our DFT code", "energy_above_hull_meV_per_atom": 0, "magnetic_order": "none"}, "notes_on_the_results": {"notes": ["Within 1.5 eV of the Fermi level the density of states, per eV and atom and averaged over about 0.1 eV, is highest (1.68) at −0.65 eV. Within 1.5 eV of the Fermi level it is lowest (0.25) at the upper end of that range."]}, "run_times": {"this_property": ["Our DFT code, r²SCAN single point with density of states (8 atoms, 405 k-points, 2,601-point k-mesh for the density of states): 15 s on 16 vCPUs (AMD EPYC)."]}}